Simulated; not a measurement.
{"formula": "BaLa4Cu5O12", "space_group": "P4/m", "property": "magnetic ground state among collinear orders", "method": {"name": "r²SCAN+U (U = 3 eV on Cu)", "program": "dft", "known_error": "It can choose the wrong order, or give one to a crystal that really has none, and on three antiferromagnets of divalent Cu in our tests, r²SCAN with a U made the strongest coupling 1.3 to 1.9 times the measured one. Its competing phases and elements may have used one too. Put on one zero, their energies agreed within 0.13 meV per atom in nine of ten, but about one magnetic run in fifty ended in another state."}, "notes": ["The moments are spins alone, and a site's is that within a sphere whose radius is about 0.4 of its atom's shortest bond.", "A label such as Cu1 counts that element's sites, in the structure's order.", "In our tests on ten oxides and oxychlorides of divalent Cu, the gap in r²SCAN with a U missed measured ones by 0.4 eV on average, and was from 1.0 too narrow to 0.4 too wide."], "caution": "Some of these results are doubtful; see the notes after them.", "values": {"magnetic_order": "antiferromagnetic", "kind_of_order_is_decided_in_this_method": true, "net_moment_μB_per_formula_unit": 0.0, "site_moments_μB": {"Cu1": [0.54, -0.54], "Cu2": [0.58, -0.58], "O2": [0.08, -0.08]}, "list_of_orders": [{"order": "the ground state's order (spins opposed in none of the Cu2–Cu2 pairs at 3.57 Å, all of the Cu1–Cu1 pairs at 3.84 Å, all of the Cu2–Cu2 pairs at 3.84 Å, all of the Cu1–Cu2 pairs at 3.85 Å and none of the Cu2–Cu2 pairs at 4.14 Å)", "energy_meV_per_magnetic_atom": -130}, {"order": "spins opposed in all of the Cu2–Cu2 pairs at 3.57 Å, all of the Cu1–Cu1 pairs at 3.84 Å, all of the Cu2–Cu2 pairs at 3.84 Å, all of the Cu1–Cu2 pairs at 3.85 Å and all of the Cu2–Cu2 pairs at 4.14 Å", "energy_meV_per_magnetic_atom": -126}, {"order": "spins opposed in all of the Cu2–Cu2 pairs at 3.57 Å, all of the Cu1–Cu1 pairs at 3.84 Å, all of the Cu2–Cu2 pairs at 3.84 Å, half of the Cu1–Cu2 pairs at 3.85 Å and none of the Cu2–Cu2 pairs at 4.14 Å", "energy_meV_per_magnetic_atom": -103}, {"order": "parallel spins", "energy_meV_per_magnetic_atom": 0}]}, "structure": {"cell": {"a": 8.684, "c": 3.853}, "sites": [["Ba", "1a", 0, 0, 0], ["La", "4j", 0.2014, 0.3737, 0], ["Cu", "1d", 0.5, 0.5, 0.5], ["Cu", "4k", 0.0955, 0.6712, 0.5], ["O", "4j", 0.0891, 0.6513, 0], ["O", "4k", 0.1055, 0.2332, 0.5], ["O", "4k", 0.2873, 0.5526, 0.5]], "relaxed_in": "r²SCAN+U (U = 3 eV on Cu)", "starting_structure": "a calculated one from the Materials Project"}, "ground_state": {"method": "r²SCAN+U", "program": "dft", "energy_above_hull_meV_per_atom": 12}, "notes_on_the_results": {"notes": ["By their coarse meshes of k-points, the list's energies can be several meV off.", "Spins are parallel out to 3.40 Å, and opposed in all of the Cu1–Cu2 pairs at 3.81 Å and in all of the Cu1–Cu1 pairs at 3.85 Å. The pairs that O bridges at over 140° are Cu–O–Cu at 3.81 Å (162°) and 3.85 Å (169°), all opposed; and Cu–O–Cu at 4.21 Å (174°), all parallel.", "This is the lowest state found from 14 collinear starts. The list's distances and energies, per Cu, are from rougher runs with fewer k-points, on the structure relaxed from parallel spins. With the two compared states relaxed and with the full k-points, this state lies 153 meV per Cu below parallel spins. The list leaves out further states, from −72 up.", "The electrons with a U may settle in several states, and this is the lowest that a search found in this cell."]}}